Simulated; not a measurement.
{"step": "CCH2CH2C* + O* → CCH2CHC* + OH*", "face": "Ir(111)", "about": "Part of a network of reactions for the thermal atomic layer deposition of Ir on itself. The slab was cut from the crystal at rev-vdW-DF2's lattice (a = 3.859 Å), and is 11.1 Å thick, with its lowest 67% of atoms held. In rev-vdW-DF2's tests of this slab with Cl, CO and an adatom, a finer k-mesh than the energies' moved an energy of adsorption by up to 0.02 eV (1.0%), a wider cell (where the site was the same) by 0.05 eV (2.3%), and more held layers by 0.06 eV (2.9%), where the percentages are of those energies' mean size.", "method": "Plane-wave PAW DFT in our DFT code. rev-vdW-DF2 made the structures and vibrations, from starts that learned potentials proposed, and r²SCAN+rVV10, optB88-vdW and RPBE are single points on those structures. optB88-vdW is close kin to rev-vdW-DF2, so their agreement shows little, and RPBE has no dispersion, so it binds large fragments too weakly. A star marks what is adsorbed. Each fragment is alone in its cell on a clean face, where a film that grows is crowded and rough. Energies are electronic, with no zero-point energy unless they say so. The slab is Ir96, with its lowest 64 atoms held, in a cell of 1.03 nm² by 27.5 Å, with a dipole correction. Its k-mesh is 2×2 shifted for structures and 3×3 shifted for energies, which are extrapolated from a Gaussian smearing of 0.2 eV. Each energy had a search for lower electronic states. rev-vdW-DF2's also tested for a magnet, and the other methods have spin only where it found one. Wavenumbers are with the slab held still, so by the reduced mass the stretch of a bond to one of its atoms is too low, by up to about half where that atom is much the lighter. Reactants and products are each at their lowest found, and apart, from runs that aren't among those timed here. Atoms count as bonded within 1.22 times the sum of their covalent radii plus 0.1 Å, and hollows of different stacking aren't told apart.", "search": "The learned potential PET-MAD began 18 scans and 40 guesses with the bonds half made, and refined the lowest, which it also tried at 24 other places. Another learned potential climbed from 32 copies of the lowest tops. DFT tried 3 of the lowest paths, and a lower one may exist. Moves between sites and conformers are taken to be faster than the step. One calculator jumped between all these structures, which is the likely cause of any warning on its trajectory's energy.", "known_errors": ["Against 15 barriers of small molecules on Ru, Rh, Ir and NiAl, derived from measurements (three are those of functionals that match molecular beams, one of them RPBE), the mean absolute error was 0.41 eV (46% of the mean size) in rev-vdW-DF2, 0.50 (55%) in r²SCAN+rVV10, 0.35 (39%) in optB88-vdW and 0.16 (18%) in RPBE. On average rev-vdW-DF2 put the 7 from the gas 0.56 eV (77%) too low, the 5 splittings on the surface 0.29 eV (31%) too low and the 3 recombinations 0.28 eV (22%) too high. In rev-vdW-DF2, 29 differences between them of over 0.2 eV (0.87 on average) were 58% off, and 86% had the right sign. So rev-vdW-DF2 missed our pass mark (0.2 eV and 25%, with differences under 50% off and 85% right in sign). RPBE met it. Trends between faces are barely tested. No measured case had a halogen, a precursor or a large ligand, or was on Mo or a silicide.", "A random 162 steps were searched again on PET-MAD alone, about three times as hard and from another seed. In rev-vdW-DF2 its top was over 0.1 eV lower (about 14% of a typical barrier) in 24, and that much higher in 11. Only 10 of the lower ones were converged saddles that lead to the products, and those were at most 0.5 eV lower.", "As a test of the program alone, VASP made r²SCAN+rVV10 single points on the same structures for 1099 steps of smaller fragments without spin. Its barriers differed from our DFT code's by a mean 0.004 eV (0.6% of their mean size), and by at most 0.03."], "outcome": "The top is a saddle that was converged on DFT's forces, with a negative curvature along its mode. DFT relaxations from its two sides gave the structures before and after it. Those could stop at 0.05 eV/Å, so either may be a shelf and no true minimum.", "top_above_the_reactants_eV": {"rev-vdW-DF2": 1.65, "r²SCAN+rVV10": 1.72, "optB88-vdW": 1.72, "RPBE": 1.8, "range": "0.15 eV, 9% of their mean size (0.07 eV without RPBE)"}, "reaction_energy_eV": {"rev-vdW-DF2": 0.54, "r²SCAN+rVV10": 0.45, "optB88-vdW": 0.6, "RPBE": 0.63, "range": "0.18 eV, 32% of their mean size (0.15 eV without RPBE)", "signs": "agree"}, "rates": {"about": "By transition-state theory, at kT/h over the highest in free energy of the top and the two sides, with no tunnelling, diffusion or count of equivalent paths. Where two fragments meet, a constant is per site, and is to be multiplied by both coverages. The adsorbate's atoms vibrate harmonically on a rigid slab, with imaginary modes and those under 50 cm⁻¹ raised to that, which understates the entropy of what is loosely bound.", "°C": [200, 300, 400], "forward": {"rev-vdW-DF2_zero_point_change_to_the_top_eV": -0.15, "rev-vdW-DF2_prefactor_over_the_top_at_300_°C_per_s": "4.4e+12", "log10_rate_constant_per_s": {"rev-vdW-DF2": [-3.4, -0.5, 1.5], "r²SCAN+rVV10": [-4.1, -1.2, 0.9], "optB88-vdW": [-4.1, -1.1, 1.0], "RPBE": [-4.9, -1.8, 0.4], "range": [1.5, 1.3, 1.1], "range_without_RPBE": [0.7, 0.7, 0.6]}}, "backward": {"rev-vdW-DF2_zero_point_change_to_the_top_eV": -0.14, "rev-vdW-DF2_prefactor_over_the_top_at_300_°C_per_s": "3.9e+12", "log10_rate_constant_per_s": {"rev-vdW-DF2": [2.2, 4.0, 5.3], "r²SCAN+rVV10": [0.5, 2.6, 4.1], "optB88-vdW": [2.1, 4.0, 5.3], "RPBE": [1.6, 3.6, 4.9], "range": [1.7, 1.4, 1.2], "range_without_RPBE": [1.7, 1.4, 1.2]}}}, "in_rev-vdW-DF2": {"apart": {"CCH2CH2C*": "C to 3 Ir (×2)", "O*": "O to 3 Ir", "CCH2CHC*": "C to 3 Ir (×2); C to 1 Ir", "OH*": "O to 2 Ir"}, "along_the_path": {"before": {"eV_against_the_top_on_the_structures_mesh": -1.45, "parting_C2–H3_Å": 1.1, "forming_H3–O9_Å": 3.95, "bonded": "C to 3 Ir (×2); O to 3 Ir"}, "top": {"eV_against_the_top_on_the_structures_mesh": 0.0, "parting_C2–H3_Å": 1.39, "forming_H3–O9_Å": 1.32, "bonded": "C to 3 Ir (×2); O to 2 Ir"}, "after": {"eV_against_the_top_on_the_structures_mesh": -0.7, "parting_C2–H3_Å": 2.28, "forming_H3–O9_Å": 0.99, "bonded": "C to 3 Ir (×2); O to 2 Ir"}}, "at_the_top": {"bonds_to_the_slab_Å": {"C1–Ir(s)": [2.03, 2.04, 2.06], "C8–Ir(s)": [2.01, 2.03, 2.06], "O9–Ir(s)": [2.05, 2.09]}, "own_bonds_Å": {"C1–C2": 1.46, "C2–H3": 1.39, "C2–H4": 1.1, "C2–C5": 1.56, "C5–H6": 1.1, "C5–H7": 1.1, "C5–C8": 1.51}, "bader_charge_e": -1.11, "bader_charges_e": {"C1": -0.38, "C2": -0.12, "H3": 0.34, "H4": 0.06, "C5": 0.07, "H6": 0.05, "H7": 0.05, "C8": -0.36, "O9": -0.81}, "work_function_eV": {"clean": 5.75, "with_it": 5.1}, "d_band_centre_of_the_bonded_atoms_when_clean_eV": -2.13, "largest_move_of_a_slab_atom_Å": 0.16, "wavenumbers_cm-1": "1576i 176 237 268 337 393 433 448 471 504 559 568 679 836 858 917 1052 1095 1115 1130 1234 1278 1336 1398 2920 2974 3015", "structure_Å": "C1 0.00 0.00 1.31; C2 -0.25 -0.84 2.47; H3 -1.10 -1.88 2.11; H4 -0.72 -0.38 3.35; C5 0.95 -1.80 2.71; H6 1.79 -1.25 3.18; H7 0.67 -2.65 3.35; C8 1.37 -2.24 1.33; O9 -1.42 -3.09 1.68; Ir(s) -1.46 -0.66 0.01; Ir(s) 0.00 1.69 0.15; Ir(s) 1.41 -0.68 0.02; Ir(s) -0.04 -3.13 0.12; Ir(s) 2.76 -3.09 0.14; Ir(s) -2.72 -3.05 0.10"}}, "run_times": ["a search for a fragment's poses with the learned potential PET-MAD (104 atoms): 785 s on 16 vCPUs (AMD EPYC).", "a search for a step's saddles with the learned potential PET-MAD (105 atoms): 2,156 s on 16 vCPUs (AMD EPYC).", "rev-vdW-DF2 search for a saddle and its ends in our DFT code, with the learned potential PET-MAD choosing the steps (105 atoms): 1,263 s on 16 vCPUs (AMD EPYC).", "rev-vdW-DF2 relaxation of a slab in our DFT code (96 atoms): 58 s on 16 vCPUs (AMD EPYC).", "rev-vdW-DF2 single point on a slab in our DFT code, with a search for lower electronic states, 3 runs (96 to 105 atoms): 30 to 634 s each on 16 vCPUs (AMD EPYC).", "r²SCAN+rVV10 single point on a slab in our DFT code, with a search for lower electronic states, 2 runs (96 to 105 atoms): 206 to 265 s each on 16 vCPUs (AMD EPYC).", "optB88-vdW single point on a slab in our DFT code, with a search for lower electronic states, 2 runs (96 to 105 atoms): 52 to 95 s each on 16 vCPUs (AMD EPYC).", "RPBE single point on a slab in our DFT code, with a search for lower electronic states, 2 runs (96 to 105 atoms): 39 to 68 s each on 16 vCPUs (AMD EPYC).", "searches for saddles and their ends with a learned potential, and not DFT (105 atoms): 18 s on one shared H100.", "rev-vdW-DF2 force constants of an adsorbate by finite differences in our DFT code, 2 runs (105 atoms): 695 to 916 s each on 16 vCPUs (AMD EPYC)."]}